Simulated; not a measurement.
{"material": "NiAl(110) on WSi₂(101) (molybdenum disilicide structure)", "family": "metal films on silicides and a germanide", "design": {"metal": "NiAl(110)", "substrate": "WSi2(101)"}, "interface": "NiAl(110) on WSi₂(101) (molybdenum disilicide structure)", "metal_structure": "caesium chloride", "model": "A clean film on a clean face, at 0 K. It is strained to a common cell with at least six of its atoms to a layer, and never to a smaller one or a multiple of that, even where the two lattices match, so it usually meets the face at many different sites. The work of adhesion is the work to part them, or twice the metal's surface energy if that is less. The contact angle follows from it by the Young–Dupré equation.", "method": "r²SCAN+rVV10 with PAW at 450 eV, in the DFT code. The learned potential PET-MAD searched for the face's reconstruction and the film's placing, and DFT relaxed the lowest that it found, with the ceramic's lower half held and the film's outer layers rigid. There is no dipole correction. Each material's crystal and surface energy, and an insulator's band edges, were calculated once beforehand, and aren't among this design's timed runs.", "check_against_measurements": {"summary": "No measurement of wetting was found for these crystals, so the values are unchecked. On insulating oxides and halides, the same method's changes were 0.73 J/m² off, against 0.84 for predicting none.", "properties": {}}, "warnings": ["The film is perfectly ordered, and none of its elements is let gather at a face. Its contact angle is only formal."], "work_of_adhesion_J_per_m2": 3.48, "work_to_part_J_per_m2": 3.48, "work_to_part_before_sides_relax_J_per_m2": 3.77, "work_to_part_by_PET_MAD_J_per_m2": 3.03, "given_back_as_sides_relax_J_per_m2": {"film": 0.2, "ceramic": 0.1}, "contact_angle_degrees": 42, "metal_surface_energy_J_per_m2": 2.0, "ceramic_surface_energy_mean_of_both_faces_J_per_m2": 2.57, "first_layer_above_highest_ceramic_atom_angstrom": 1.76, "first_layer_to_nearest_ceramic_atom": {"Al–Si": {"least_angstrom": 2.44, "mean_angstrom": 2.58, "film_atoms": 8, "film_atoms_near_the_least": 7, "near_means_within_angstrom": 0.35}, "Al–W": {"least_angstrom": 2.87, "mean_angstrom": 2.89, "film_atoms": 8, "film_atoms_near_the_least": 8, "near_means_within_angstrom": 0.35}, "Ni–Si": {"least_angstrom": 2.17, "mean_angstrom": 2.24, "film_atoms": 8, "film_atoms_near_the_least": 8, "near_means_within_angstrom": 0.35}, "Ni–W": {"least_angstrom": 2.92, "mean_angstrom": 3.09, "film_atoms": 8, "film_atoms_near_the_least": 6, "near_means_within_angstrom": 0.35}}, "in_the_top_angstrom_of_a_cell_of_the_bare_face": "1 Si and 1 W", "area_angstrom2": 94.6, "film_principal_strains": [0.043, -0.0184], "angle_as_laid_between_film_shortest_in_plane_bond_and_face_shortest_repeat_degrees": 56.4, "k_mesh": [3, 2, 1], "crystals": ["WSi₂ is indexed in I4/mmm, with a = 3.205 Å, c = 7.796 Å, as DFT relaxed it. It started from the Crystallography Open Database's entry 1532195, which PET-MAD relaxed first.", "NiAl is indexed in Pm-3m, with a = 2.857 Å, as DFT relaxed it. It started from the Crystallography Open Database's entry 9008802, which PET-MAD relaxed first."], "structure_relaxed_by_PET_MAD": {"cell_angstrom": [[-7.878, 2.996, 0.0], [-0.049, -11.984, 0.0], [0.0, 0.0, 26.542]], "elements": ["Si", "Si", "Si", "Si", "Si", "Si", "Si", "W", "W", "W", "W", "W", "W", "W", "Si", "Si", "Si", "Si", "Si", "Si", "Si", "Si", "Si", "Si", "Si", "Si", "Si", "Si", "W", "W", "W", "W", "W", "W", "W", "Si", "Si", "Si", "Si", "Si", "Si", "Si", "Si", "Si", "Si", "Si", "Si", "Si", "Si", "W", "W", "W", "W", "W", "W", "W", "Si", "Si", "Si", "Si", "Si", "Si", "Si", "Al", "Al", "Al", "Al", "Al", "Al", "Al", "Al", "Ni", "Ni", "Ni", "Ni", "Ni", "Ni", "Ni", "Ni", "Al", "Al", "Al", "Al", "Al", "Al", "Al", "Al", "Ni", "Ni", "Ni", "Ni", "Ni", "Ni", "Ni", "Ni", "Al", "Al", "Al", "Al", "Al", "Al", "Al", "Al", "Ni", "Ni", "Ni", "Ni", "Ni", "Ni", "Ni", "Ni", "Al", "Al", "Al", "Al", "Al", "Al", "Al", "Al", "Ni", "Ni", "Ni", "Ni", "Ni", "Ni", "Ni", "Ni"], "positions_angstrom": [[-6.684, -7.746, 5.5], [-5.544, -4.75, 5.5], [-2.175, -7.746, 5.5], [-4.405, -1.754, 5.5], [-1.035, -4.75, 5.5], [-3.314, -10.742, 5.5], [-7.774, 1.242, 5.5], [-4.464, -6.877, 6.45], [-3.324, -3.881, 6.45], [-7.833, -3.881, 6.45], [-2.185, -0.885, 6.45], [-6.694, -0.885, 6.45], [-1.094, -9.873, 6.45], [-5.554, 2.111, 6.45], [-6.75, -6.007, 7.328], [-5.611, -3.011, 7.328], [-2.241, -6.007, 7.328], [-4.471, -0.015, 7.328], [-1.102, -3.011, 7.328], [-3.381, -9.003, 7.328], [-7.841, 2.981, 7.328], [-5.631, -8.147, 8.339], [-4.492, -5.151, 8.339], [-1.122, -8.147, 8.339], [-3.353, -2.155, 8.339], [-7.862, -2.155, 8.339], [-2.213, 0.842, 8.339], [-6.722, 0.842, 8.339], [-3.37, -7.292, 9.342], [-2.23, -4.296, 9.342], [-6.739, -4.296, 9.342], [-1.091, -1.3, 9.342], [-5.6, -1.3, 9.342], [-7.878, -7.292, 9.342], [-4.46, 1.696, 9.342], [-5.638, -6.445, 10.347], [-4.496, -3.442, 10.344], [-1.118, -6.426, 10.34], [-3.352, -0.432, 10.345], [-7.855, -0.443, 10.332], [-2.259, -9.414, 10.348], [-6.722, 2.548, 10.34], [-4.495, -8.596, 11.309], [-3.366, -5.609, 11.291], [-7.852, -5.571, 11.309], [-2.212, -2.586, 11.275], [-6.708, -2.588, 11.308], [-1.066, 0.437, 11.292], [-5.573, 0.399, 11.308], [-6.78, -7.743, 12.291], [-5.62, -4.741, 12.29], [-2.25, -7.685, 12.29], [-4.472, -1.728, 12.288], [-1.12, -4.704, 12.276], [-3.329, 1.286, 12.29], [-7.87, 1.262, 12.276], [-4.576, -6.929, 13.152], [-3.383, -3.879, 13.042], [-0.021, -6.773, 13.183], [-2.229, -0.841, 13.046], [-6.792, -0.851, 13.185], [-1.144, -9.754, 13.159], [-5.673, 2.075, 13.182], [-8.172, -9.273, 14.732], [-12.178, -7.825, 14.983], [-9.211, -11.942, 14.678], [-13.193, -10.434, 15.004], [-10.212, -14.631, 14.723], [-6.292, -16.053, 14.985], [-11.2, -17.233, 14.893], [-7.237, -18.661, 14.904], [-9.827, -7.39, 15.119], [-5.723, -8.547, 14.99], [-10.822, -9.898, 15.122], [-6.787, -11.278, 14.937], [-11.78, -12.42, 15.123], [-7.842, -14.047, 14.936], [-12.705, -14.951, 15.126], [-8.863, -16.804, 14.981], [-10.207, -8.609, 17.084], [-6.266, -10.037, 16.981], [-11.185, -11.2, 17.081], [-7.282, -12.681, 16.964], [-12.174, -13.784, 17.087], [-8.28, -15.333, 16.978], [-13.179, -16.404, 17.044], [-9.265, -17.966, 17.039], [-7.746, -8.042, 16.918], [-11.686, -6.485, 16.964], [-8.72, -10.648, 16.866], [-12.705, -9.116, 16.98], [-9.708, -13.249, 16.864], [-5.827, -14.74, 16.981], [-10.71, -15.843, 16.915], [-6.813, -17.38, 16.967], [-8.201, -9.333, 19.022], [-12.14, -7.835, 19.022], [-9.198, -11.955, 19.022], [-13.137, -10.457, 19.022], [-10.195, -14.576, 19.022], [-6.256, -16.074, 19.022], [-11.192, -17.198, 19.022], [-7.253, -18.696, 19.022], [-9.672, -7.273, 19.022], [-5.733, -8.771, 19.022], [-10.669, -9.895, 19.022], [-6.73, -11.393, 19.022], [-11.666, -12.516, 19.022], [-7.727, -14.014, 19.022], [-12.663, -15.138, 19.022], [-8.724, -16.636, 19.022], [-10.171, -8.584, 21.042], [-6.232, -10.082, 21.042], [-11.168, -11.206, 21.042], [-7.229, -12.704, 21.042], [-12.165, -13.827, 21.042], [-8.226, -15.325, 21.042], [-13.162, -16.449, 21.042], [-9.223, -17.947, 21.042], [-7.703, -8.022, 21.042], [-11.642, -6.524, 21.042], [-8.7, -10.644, 21.042], [-12.639, -9.146, 21.042], [-9.697, -13.266, 21.042], [-5.758, -14.764, 21.042], [-10.694, -15.887, 21.042], [-6.754, -17.385, 21.042]]}, "structure_relaxed_by_DFT": {"cell_angstrom": [[-7.878, 2.996, 0.0], [-0.049, -11.984, 0.0], [0.0, 0.0, 26.542]], "elements": ["Si", "Si", "Si", "Si", "Si", "Si", "Si", "W", "W", "W", "W", "W", "W", "W", "Si", "Si", "Si", "Si", "Si", "Si", "Si", "Si", "Si", "Si", "Si", "Si", "Si", "Si", "W", "W", "W", "W", "W", "W", "W", "Si", "Si", "Si", "Si", "Si", "Si", "Si", "Si", "Si", "Si", "Si", "Si", "Si", "Si", "W", "W", "W", "W", "W", "W", "W", "Si", "Si", "Si", "Si", "Si", "Si", "Si", "Al", "Al", "Al", "Al", "Al", "Al", "Al", "Al", "Ni", "Ni", "Ni", "Ni", "Ni", "Ni", "Ni", "Ni", "Al", "Al", "Al", "Al", "Al", "Al", "Al", "Al", "Ni", "Ni", "Ni", "Ni", "Ni", "Ni", "Ni", "Ni", "Al", "Al", "Al", "Al", "Al", "Al", "Al", "Al", "Ni", "Ni", "Ni", "Ni", "Ni", "Ni", "Ni", "Ni", "Al", "Al", "Al", "Al", "Al", "Al", "Al", "Al", "Ni", "Ni", "Ni", "Ni", "Ni", "Ni", "Ni", "Ni"], "positions_angstrom": [[-6.684, -7.746, 5.5], [-5.544, -4.75, 5.5], [-2.175, -7.746, 5.5], [-4.405, -1.754, 5.5], [-1.035, -4.75, 5.5], [-3.314, -10.742, 5.5], [-7.774, 1.242, 5.5], [-4.464, -6.877, 6.45], [-3.324, -3.881, 6.45], [-7.833, -3.881, 6.45], [-2.185, -0.885, 6.45], [-6.694, -0.885, 6.45], [-1.094, -9.873, 6.45], [-5.554, 2.111, 6.45], [-6.75, -6.007, 7.328], [-5.611, -3.011, 7.328], [-2.241, -6.007, 7.328], [-4.471, -0.015, 7.328], [-1.102, -3.011, 7.328], [-3.381, -9.003, 7.328], [-7.841, 2.981, 7.328], [-5.631, -8.147, 8.339], [-4.492, -5.151, 8.339], [-1.122, -8.147, 8.339], [-3.353, -2.155, 8.339], [-7.862, -2.155, 8.339], [-2.213, 0.842, 8.339], [-6.722, 0.842, 8.339], [-3.37, -7.292, 9.342], [-2.23, -4.296, 9.342], [-6.739, -4.296, 9.342], [-1.091, -1.3, 9.342], [-5.6, -1.3, 9.342], [-7.878, -7.292, 9.342], [-4.46, 1.696, 9.342], [-5.634, -6.444, 10.339], [-4.492, -3.443, 10.338], [-1.116, -6.425, 10.329], [-3.348, -0.434, 10.338], [-7.855, -0.442, 10.324], [-2.256, -9.417, 10.339], [-6.722, 2.547, 10.33], [-4.498, -8.603, 11.315], [-3.372, -5.611, 11.3], [-7.85, -5.564, 11.316], [-2.217, -2.584, 11.285], [-6.704, -2.589, 11.322], [-1.069, 0.443, 11.302], [-5.57, 0.396, 11.322], [-6.791, -7.73, 12.27], [-5.626, -4.729, 12.282], [-2.268, -7.687, 12.269], [-4.477, -1.727, 12.289], [-1.139, -4.701, 12.272], [-3.341, 1.282, 12.28], [-7.886, 1.272, 12.272], [-4.587, -6.928, 13.136], [-3.387, -3.883, 13.031], [-0.046, -6.776, 13.175], [-2.229, -0.832, 13.039], [-6.812, -0.842, 13.179], [-1.155, -9.747, 13.143], [-5.688, 2.093, 13.173], [-8.171, -9.269, 14.756], [-12.231, -7.818, 14.991], [-9.211, -11.944, 14.708], [-13.255, -10.412, 15.021], [-10.217, -14.638, 14.748], [-6.34, -16.026, 14.994], [-11.23, -17.244, 14.882], [-7.256, -18.636, 14.893], [-9.868, -7.409, 15.067], [-5.744, -8.516, 14.957], [-10.885, -9.897, 15.08], [-6.807, -11.265, 14.917], [-11.835, -12.382, 15.077], [-7.866, -14.043, 14.916], [-12.726, -14.911, 15.075], [-8.9, -16.812, 14.949], [-10.207, -8.614, 17.04], [-6.271, -10.03, 16.947], [-11.185, -11.202, 17.042], [-7.291, -12.677, 16.933], [-12.171, -13.783, 17.042], [-8.289, -15.334, 16.944], [-13.177, -16.396, 17.0], [-9.271, -17.974, 16.994], [-7.748, -8.033, 16.888], [-11.685, -6.488, 16.95], [-8.727, -10.642, 16.828], [-12.703, -9.116, 16.982], [-9.716, -13.247, 16.824], [-5.825, -14.744, 16.982], [-10.717, -15.849, 16.883], [-6.812, -17.381, 16.953], [-8.186, -9.338, 18.984], [-12.125, -7.84, 18.984], [-9.183, -11.96, 18.984], [-13.122, -10.462, 18.984], [-10.18, -14.582, 18.984], [-6.241, -16.08, 18.984], [-11.177, -17.203, 18.984], [-7.238, -18.701, 18.984], [-9.657, -7.278, 18.984], [-5.718, -8.777, 18.984], [-10.654, -9.9, 18.984], [-6.715, -11.398, 18.984], [-11.651, -12.522, 18.984], [-7.712, -14.02, 18.984], [-12.648, -15.143, 18.984], [-8.709, -16.641, 18.984], [-10.156, -8.589, 21.004], [-6.216, -10.087, 21.004], [-11.152, -11.211, 21.004], [-7.213, -12.709, 21.004], [-12.15, -13.832, 21.004], [-8.21, -15.33, 21.004], [-13.146, -16.454, 21.004], [-9.207, -17.952, 21.004], [-7.687, -8.028, 21.004], [-11.627, -6.53, 21.004], [-8.684, -10.649, 21.004], [-12.624, -9.151, 21.004], [-9.681, -13.271, 21.004], [-5.742, -14.769, 21.004], [-10.678, -15.892, 21.004], [-6.739, -17.39, 21.004]]}, "run_times": ["search of a film's placings with PET-MAD (127 atoms): 74 s on 16 vCPUs (AMD EPYC).", "r²SCAN+rVV10 relaxation of a slab, 5 runs (63 to 127 atoms): 47 to 275 s each on 16 vCPUs (AMD EPYC, Intel Xeon)."]}